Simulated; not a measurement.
{"formula": "BaFe2GeN2", "space_group": "P2_1/m", "property": "magnetic moments under pressure", "method": {"name": "r²SCAN, from cells of slightly less and more volume with the shape and atoms relaxed, at 0 K", "program": "dft", "known_error": "In our tests of r²SCAN on three strongly magnetic metals, the net moment's fall with pressure was within 12% of the measured one in two of them, but three times too small in YFe₂, and in 29 crystals whose d ln m/d ln V was 1 or more, another meta-GGA found no magnetic order in half, and typically differed by a factor of two in the rest."}, "notes": ["The remaining notes are on the crystal's structure and ground state.", "r²SCAN can give a metal moments that are too large, or that the real one lacks, and can choose the wrong order."], "caution": "Some of these results are doubtful; see the notes after them.", "structure": {"cell": {"a": 6.486, "b": 4.974, "c": 7.391, "beta": 111.7}, "sites": [["Ba", "2e", 0.1814, 0.25, 0.3477], ["Fe", "4f", 0.3622, 0.5003, 0.8083], ["Ge", "2e", 0.701, 0.25, 0.9384], ["N", "2e", 0.1647, 0.25, 0.7213], ["N", "2e", 0.6131, 0.25, 0.3465]], "relaxed_in": "r²SCAN", "starting_structure": "a calculated one from the Alexandria database"}, "values": {"log_moment_slope_with_log_volume": 1.99, "hydrostatic_bulk_modulus_GPa": 39.7}, "ground_state": {"method": "r²SCAN", "program": "dft", "energy_above_hull_meV_per_atom": 135, "magnetic_order": "antiferromagnetic"}, "notes_on_the_results": {"notes": ["With 2% less and more volume (steps of 0.02 in ln V), and the shape and atoms relaxed, in the same magnetic order, the pressure changes by +0.83 and −0.76 GPa, which is a bulk modulus of 39.7 GPa. Each 1% of volume changes a by 0.44%, b by 0.26% and c by 0.33%, and the angles too.", "The integral of the spin density's size, which is 0.64 μB per atom, changes by −4.06% when squeezed and by +3.89% when stretched, so d ln m/d ln V is 1.99.", "In this method a strain lowers the structure's energy, so it is mechanically unstable, and these results are for it with its symmetry kept.", "The remaining notes are on the crystal's structure and ground state.", "Without a U, r²SCAN may turn an insulating nitride with moments into a metal: in our tests HSE06 opened a gap of over 0.3 eV in 12 of 40 such metals."]}, "run_times": {"this_property": ["r²SCAN relaxation in a fixed cell, 9 runs (24 atoms, 210 k-points, spin-polarised): from 80 s (1 step) to 5.4 min (4 steps) on 16 vCPUs (Intel Xeon), summing to 27 min."]}}